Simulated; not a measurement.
{"defect": "a vacancy of C", "place": "2.1 Å into the 4H-SiC from interface 2, 4H-SiC(1-100) under SiO₂", "stack": "SiO₂ on 4H-SiC(1-100)", "series": ["the C vacancy in a stack of SiO₂ on 4H-SiC(1-100), by its depth at interface 2, 4H-SiC(1-100) under SiO₂"], "model": "The clean cell has 265 atoms and is 12.3 × 10.1 Å in the plane. It repeats 13 Å of 4H-SiC and 12 Å of amorphous SiO₂, with no vacuum. In the plane the 4H-SiC has r²SCAN's lattice constant (a = 3.078 Å). The film is one small, fully bonded network of about 2.2 g/cm³, which stands in for the glass. Interface 1 has seven Si–O, four C–Si and three C–O bonds to the film. Interface 2 has seven Si–O, five C–Si and two C–O bonds to the film. The cell is one of 48 networks that were annealed by switching bonds under a model of springs, with four H atoms on chosen sorts of site. The learned potential PET-MAD relaxed the lowest, and r²SCAN chose among eight for a low energy, a clean gap, a small field in the channel and a usual density. The cell was aged until 47 anneals and pushes with PET-MAD proposed nothing that r²SCAN put 0.01 eV lower. r²SCAN then relaxed its atoms and its period. A real interface has many local structures, and this is only one.", "method": "Plane-wave PAW DFT in our DFT code, with waves that fade out about a cutoff of 510 eV and end at 561, the one k-point (¼, ¼, ¼) and 0.01 eV of Gaussian smearing. The meta-GGA r²SCAN and the screened hybrid HSE06 each relaxed all the atoms, at a fixed lattice. The learned potential PET-MAD, which knows no charge, relaxed 115 starts near this site and proposed 32 forms. Rough neutral single points, and then the relaxed states' orbitals, suggested which charges could be stable with the Fermi level between about -0.3 and 3.4 eV on HSE06's scale below. No charge past ±4 was tried, nor past ±2 in a cell that differs from the clean one only by an O atom or an added H. r²SCAN relaxed the likeliest forms, and some that were built by rule, with the charge +4, +3, +2, +1, 0, −1, −2, −3 or −4. In each charge that it held, it also relaxed any new form among the lowest two that another learned potential found from those forms and 32 or more distortions. That search had two rounds, whose starts and forms are counted together, repeats included. The second had more and other distortions, and handed up to twice as many forms to r²SCAN. HSE06 relaxed the lowest of them and further starts, with the charge +2, +1, 0, −1 or −2. Each charge's lowest state was then solved again, in every functional, with a free spin and a search for lower electronic states. A charge counts only if it stays at the defect. Its periodic images are removed by this study's own solution of Komsa and Pasquarello's model, with a Gaussian charge and a fitted dipole between layers of calculated permittivity, lined up at the far atoms. As a check, HSE06 relaxed each state again in a cell of twice the area, without that search. A layer's band edges are calculated apart, in the same functional on a k-mesh, and lined up by the potential at its inner atoms. They are the bulk material's, and lack a thin layer's confinement, though a monolayer's are those of the lone sheet. A crystal's have r²SCAN's shift from spin–orbit coupling, which nothing else has, and a glass's lie in the tails of its bands. No energy has vibrations or temperature.", "known_errors": "Against 10 measured levels of dangling bonds at Si and SiC under SiO₂, HSE06 was 0.58 eV off on average (28% of the gap). That failed our check, as it did no better between like cases than predicting no change. On Si its +1/0 levels were on average 0.31 eV too low (28%), and its 0/−1 levels 0.13 eV too high (12%). On SiC those of a C adatom over a second-layer C, which may not be the measured centre, were 2.01 eV too high (62%). On the hollow site, which was tried afterwards, its +1/0 level was 0.43 eV too low (13%), and its 0/−1 level 0.92 eV too high (28%). Against 46 measured levels of main-group defects in bulk crystals, placed in the middle of such stacks' channels, HSE06 gave a value for 43, and was 0.13 eV off on average (7% of the gap). That missed our marks, but beat predicting no change between like cases. Against 24 measured levels of transition metals placed likewise, HSE06 was 0.18 eV off on average (13% of the gap). That passed our check. Against 9 measured levels in insulators, which are less surely assigned, HSE06 gave a value for 7, and was 0.54 eV off on average (8% of the insulator's calculated gap), mostly too low. That missed our marks, but beat predicting no change between like cases. Against 36 measured valence offsets at insulators, HSE06 was 0.73 eV off on average (36% of their size), mostly too low. That missed our marks, but beat predicting no change between like cases. HSE06's isotropic hyperfine couplings were a median of 22% from 9 measured ones. That missed our marks, but beat predicting no change between like cases. A 4×4 k-mesh moved r²SCAN's formation energies of seven defects by up to 0.03 eV (about 1%) in a stack on Si that is 12 Å wide, and a Si vacancy's by 0.18 eV (about 5%) in one of 11 Å. The search for forms had one round unless the method says two, and it can miss a lower one, above all in a glass. After one round, a harder search put some charge over 0.1 eV lower in r²SCAN in 18 of 70 random defects, by 0.55 eV on average (19% of those formation energies) and up to 1.3. After two, a third round did so in 8 of 50 others, by 0.47 eV on average (23% of those formation energies) and up to 1.0. A state with fewer than two unpaired electrons had our DFT code's light search for lower electronic states, and its standard one lowered none of 180 such states. In 139 defects, VASP's r²SCAN levels on the same structures differed by 0.02 eV on average (0.8% of the first layer's HSE06 gap).", "notes": ["In HSE06's charge +2 and +1 a neighbouring O has moved into the vacant site and left its own, which makes another defect. So a level between such a charge and another joins two different defects."], "conventions": "Edges, levels and orbitals count from each functional's own valence edge of 4H-SiC, where that layer comes nearest to the defect. A formation energy has the Fermi level there, and exchanges atoms with graphite. A solid element has its r²SCAN structure, a dense k-mesh, and no spin unless it's Cr, Mn, Fe, Co or Ni. Atoms keep their numbers in the clean stack. The near atoms' places count from the defect's centre, with z across the layers. Each is at its periodic image nearest that, so a bond may cross the cell's edge. An IAO charge is an atom's charge in our DFT code's intrinsic atomic orbitals. A distortion includes any shift of whole layers against each other, which so small a cell can exaggerate.", "the_site_in_the_clean_stack_in_HSE06": {"atoms": [{"atom": "C31", "bonds_angstrom": ["Si 1.864", "Si 1.866", "Si 1.894", "Si 1.896"], "bond_angles_degrees": [107.8, 108.6, 108.7, 109.9, 110.5, 111.3], "iao_charge": -1.11}], "distances_between_its_neighbours_angstrom": [3.01, 3.06, 3.06, 3.09, 3.1, 3.1]}, "band_edges_eV": {"HSE06": {"4H-SiC": {"valence": 0.0, "conduction": 3.13}, "amorphous SiO₂": {"valence": -2.5, "conduction": 4.98}}, "HISS": {"4H-SiC": {"valence": 0.0, "conduction": 3.67}, "amorphous SiO₂": {"valence": -2.81, "conduction": 5.74}}, "TASK": {"4H-SiC": {"valence": 0.0, "conduction": 2.96}, "amorphous SiO₂": {"valence": -2.29, "conduction": 6.2}}, "r²SCAN": {"4H-SiC": {"valence": 0.0, "conduction": 2.6}, "amorphous SiO₂": {"valence": -2.07, "conduction": 4.29}}, "G₀W₀ from HSE06, in the bulk crystal, on HSE06's scale, with no like correction to the defect's levels": {"known_error": "G₀W₀'s edges aren't shown to be better than the hybrids'. It has no vertex terms or vibrations, its gap of Si is 1.41 eV, or 26% over the 1.12 measured at room temperature, and a start from r²SCAN made seven crystals' gaps 6 to 15% narrower.", "4H-SiC": {"valence": -0.68, "conduction": 3.01}}}, "lowest held charges as the Fermi level rises through the gap of 4H-SiC": {"HSE06": ["+2", "+1", "0", "−1", "−2"], "HISS": ["+2", "+1", "0", "−1", "−2"], "TASK": ["+2", "+1", "0", "−1", "−2"], "r²SCAN": ["+2", "+1", "0", "−1", "−2"]}, "charge_transition_levels": [{"charges": "+2/+1", "eV": {"HSE06": 1.66, "HISS": 1.98, "TASK": 1.37, "r²SCAN": 1.19}, "against 4H-SiC": {"in the gap": ["HSE06", "HISS", "TASK", "r²SCAN"]}, "in_HSE06": {"both_charges_can_be_the_lowest": true, "mass_weighted_distortion_angstrom_root_u": 4.3, "note": "The two charges differ in their bonds, so the distortion and any relaxation energy include that rebonding, which may have a barrier.", "from the edges of 4H-SiC, eV": {"over_valence": 1.66, "under_conduction": 1.47}, "from the edges of amorphous SiO₂, eV": {"over_valence": 4.16, "under_conduction": 3.32}, "at the fixed atoms of charge +2": {"vertical_level_eV": 2.5, "relaxation_energy_eV": 0.83}, "at the fixed atoms of charge +1": {"vertical_level_eV": 0.78, "relaxation_energy_eV": 0.88}, "eV in a cell of twice the area": 1.7}}, {"charges": "+1/0", "eV": {"HSE06": 2.21, "HISS": 2.74, "TASK": 1.9, "r²SCAN": 1.91}, "against 4H-SiC": {"in the gap": ["HSE06", "HISS", "TASK", "r²SCAN"]}, "in_HSE06": {"both_charges_can_be_the_lowest": true, "mass_weighted_distortion_angstrom_root_u": 12.5, "note": "The two charges differ in their bonds, so the distortion and any relaxation energy include that rebonding, which may have a barrier.", "from the edges of 4H-SiC, eV": {"over_valence": 2.21, "under_conduction": 0.92}, "from the edges of amorphous SiO₂, eV": {"over_valence": 4.71, "under_conduction": 2.76}, "at the fixed atoms of charge +1": {"vertical_level_eV": 2.93, "relaxation_energy_eV": 0.71}, "at the fixed atoms of charge 0": {"vertical_level_eV": 0.78, "relaxation_energy_eV": 1.43}, "eV in a cell of twice the area": 2.26}}, {"charges": "0/−1", "eV": {"HSE06": 2.63, "HISS": 2.99, "TASK": 2.47, "r²SCAN": 2.19}, "against 4H-SiC": {"in the gap": ["HSE06", "HISS", "TASK", "r²SCAN"]}, "in_HSE06": {"both_charges_can_be_the_lowest": true, "mass_weighted_distortion_angstrom_root_u": 2.9, "from the edges of 4H-SiC, eV": {"over_valence": 2.63, "under_conduction": 0.51}, "from the edges of amorphous SiO₂, eV": {"over_valence": 5.12, "under_conduction": 2.35}, "at the fixed atoms of charge 0": {"vertical_level_eV": 3.25, "relaxation_energy_eV": 0.62}, "at the fixed atoms of charge −1": {"vertical_level_eV": 2.03, "relaxation_energy_eV": 0.6}, "eV in a cell of twice the area": 2.59}}, {"charges": "−1/−2", "eV": {"HSE06": 2.9, "HISS": 3.29, "TASK": 2.6, "r²SCAN": 2.53}, "against 4H-SiC": {"in the gap": ["HSE06", "HISS", "TASK", "r²SCAN"]}, "in_HSE06": {"both_charges_can_be_the_lowest": true, "mass_weighted_distortion_angstrom_root_u": 3.2, "note": "The two charges differ in their bonds, so the distortion and any relaxation energy include that rebonding, which may have a barrier.", "from the edges of 4H-SiC, eV": {"over_valence": 2.9, "under_conduction": 0.23}, "from the edges of amorphous SiO₂, eV": {"over_valence": 5.4, "under_conduction": 2.07}, "at the fixed atoms of charge −1": {"vertical_level_eV": 3.59, "relaxation_energy_eV": 0.69}, "at the fixed atoms of charge −2": {"vertical_level_eV": 2.32, "relaxation_energy_eV": 0.59}, "eV in a cell of twice the area": 2.88}}], "U = E(q+1) + E(q−1) − 2E(q), in eV, by q": {"+1": {"HSE06": 0.55, "HISS": 0.75, "TASK": 0.53, "r²SCAN": 0.73}, "0": {"HSE06": 0.41, "HISS": 0.25, "TASK": 0.57, "r²SCAN": 0.28}, "−1": {"HSE06": 0.27, "HISS": 0.29, "TASK": 0.14, "r²SCAN": 0.34}}, "charge_states": [{"charge": "+2", "formation_energy_eV": {"HSE06": 0.76, "HISS": 0.38, "r²SCAN": 1.63}, "in_HSE06": {"net_spin_moment_mu_B": 0, "atoms": [{"atom": "Si46", "bonds_angstrom": {"C62": 1.838, "C64": 1.844, "O224": 1.849, "C48": 1.861}, "bond_angles_degrees": [103.1, 106.8, 108.5, 110.7, 113.2, 114.0], "iao_charge": 1.2, "iao_charge_in_the_clean_stack": 1.07}, {"atom": "Si21", "bonds_angstrom": {"C32": 1.855, "C22": 1.879, "O224": 1.909, "Si193": 2.425}, "bond_angles_degrees": [93.4, 96.0, 104.3, 105.4, 109.8, 142.6], "iao_charge": 0.82, "iao_charge_in_the_clean_stack": 1.28}, {"atom": "Si14", "bonds_angstrom": {"O232": 1.588, "C28": 1.782, "C16": 1.799}, "bond_angles_degrees": [114.4, 120.1, 120.6], "iao_charge": 1.4, "iao_charge_in_the_clean_stack": 1.28}, {"atom": "Si29", "bonds_angstrom": {"C52": 1.813, "C24": 1.837, "C20": 1.84, "O224": 1.882}, "bond_angles_degrees": [104.9, 106.7, 107.8, 109.8, 112.8, 114.3], "iao_charge": 1.2, "iao_charge_in_the_clean_stack": 1.05}, {"atom": "Si193", "bonds_angstrom": {"O256": 1.614, "O248": 1.628, "C24": 1.864, "Si21": 2.425}, "bond_angles_degrees": [87.7, 107.7, 110.5, 113.1, 116.0, 117.7], "iao_charge": 1.31, "iao_charge_in_the_clean_stack": 1.65}, {"atom": "O224", "bonds_angstrom": {"Si46": 1.849, "Si29": 1.882, "Si21": 1.909}, "bond_angles_degrees": [109.5, 113.9, 116.3], "iao_charge": -0.78, "iao_charge_in_the_clean_stack": -0.9}], "distances_across_the_defect_angstrom": {"Si21–Si29": 3.09, "Si46–Si29": 3.13, "Si46–Si21": 3.19, "Si21–Si14": 3.49, "Si46–Si14": 3.49, "Si14–Si29": 3.56}, "new_bonds_angstrom": {"Si21–Si193": 2.43, "Si29–O224": 1.88, "Si46–O224": 1.85}, "broken_bonds_angstrom": {"Si193–O224": 3.17}, "largest_move_of_a_host_atom_angstrom": {"within 5 Å": 2.83, "beyond": 0.1}, "localised_orbitals": [{"eV": 2.26, "spin": "both", "filling": 0.0, "share_on_the_near_atoms": 0.6, "largest_shares": {"Si14": 0.18, "O224": 0.08, "Si21": 0.06, "Si46": 0.04}}], "included_correction_for_periodic_images_eV": 0.45, "near_atoms_angstrom": {"O224": [0.15, -0.12, 0.14], "Si21": [1.61, 0.47, -0.94], "Si46": [0.05, 0.6, 1.84], "Si29": [0.06, -2.0, 0.09], "Si14": [-1.86, 0.76, -1.08], "O232": [-1.51, -0.08, -2.39], "C22": [1.48, 2.34, -0.98], "C48": [0.01, 2.45, 1.7], "C20": [-1.44, -2.46, -0.87], "C62": [-1.51, -0.03, 2.59], "C24": [1.57, -2.53, -0.81], "C64": [1.58, -0.04, 2.65], "C28": [-3.11, 0.01, -0.05], "C32": [3.12, -0.04, 0.01], "C52": [0.04, -2.56, 1.82], "C16": [-1.58, 2.53, -1.02], "Si193": [1.54, -1.49, -2.36], "O248": [0.18, -1.77, -3.21], "O256": [2.93, -1.76, -3.15]}}, "change of HSE06's formation energy in a cell of twice the area, eV": -0.05, "higher_forms_without_the_electronic_search": {"r²SCAN": [{"eV_higher": 0.92, "net_spin_moment_mu_B": 0}]}}, {"charge": "+1", "formation_energy_eV": {"HSE06": 2.43, "HISS": 2.36, "r²SCAN": 2.82}, "in_HSE06": {"net_spin_moment_mu_B": 1, "atoms": [{"atom": "Si46", "bonds_angstrom": {"O224": 1.815, "C62": 1.839, "C64": 1.858, "C48": 1.861}, "bond_angles_degrees": [99.5, 109.6, 110.8, 111.1, 112.0, 113.3], "iao_charge": 1.21, "iao_charge_in_the_clean_stack": 1.07}, {"atom": "Si21", "bonds_angstrom": {"C32": 1.875, "C22": 1.884, "Si193": 2.386}, "bond_angles_degrees": [96.6, 111.7, 149.6], "iao_charge": 0.42, "iao_charge_in_the_clean_stack": 1.28}, {"atom": "Si14", "bonds_angstrom": {"O232": 1.614, "C28": 1.816, "C16": 1.854, "O224": 1.859}, "bond_angles_degrees": [101.6, 104.7, 109.3, 113.2, 113.5, 113.6], "iao_charge": 1.42, "iao_charge_in_the_clean_stack": 1.28}, {"atom": "Si29", "bonds_angstrom": {"C52": 1.826, "C20": 1.83, "C24": 1.85, "O224": 1.867}, "bond_angles_degrees": [101.6, 106.1, 109.5, 110.9, 113.9, 114.6], "iao_charge": 1.2, "iao_charge_in_the_clean_stack": 1.05}, {"atom": "O224", "bonds_angstrom": {"Si46": 1.815, "Si14": 1.859, "Si29": 1.867}, "bond_angles_degrees": [114.2, 116.6, 118.1], "iao_charge": -0.8, "iao_charge_in_the_clean_stack": -0.9}, {"atom": "Si193", "bonds_angstrom": {"O256": 1.625, "O248": 1.632, "C24": 1.868, "Si21": 2.386}, "bond_angles_degrees": [96.2, 103.2, 107.2, 108.9, 115.8, 123.1], "iao_charge": 1.31, "iao_charge_in_the_clean_stack": 1.65}], "distances_across_the_defect_angstrom": {"Si46–Si29": 3.09, "Si46–Si14": 3.13, "Si14–Si29": 3.19, "Si21–Si29": 3.57, "Si21–Si14": 3.65, "Si46–Si21": 3.75}, "new_bonds_angstrom": {"Si14–O224": 1.86, "Si21–Si193": 2.39, "Si29–O224": 1.87, "Si46–O224": 1.81}, "broken_bonds_angstrom": {"Si21–O224": 2.82, "Si193–O224": 3.41}, "largest_move_of_a_host_atom_angstrom": {"within 5 Å": 3.08, "beyond": 0.14}, "hirshfeld_spins": {"Si21": 0.45, "Si7": 0.07}, "hyperfine_couplings_MHz": [{"atom": "Si21", "isotope": "Si-29", "isotropic": -214.4, "principal_values": [-353.4, -146.1, -143.9]}, {"atom": "Si7", "isotope": "Si-29", "isotropic": -33.5, "principal_values": [-35.5, -33.0, -32.0]}, {"atom": "C22", "isotope": "C-13", "isotropic": 21.9, "principal_values": [18.1, 18.4, 29.0]}, {"atom": "C32", "isotope": "C-13", "isotropic": 8.7, "principal_values": [5.3, 5.9, 14.9]}], "localised_orbitals": [{"eV": 1.12, "spin": "up", "filling": 1.0, "share_on_the_near_atoms": 0.64, "largest_shares": {"Si21": 0.4}}, {"eV": 2.78, "spin": "down", "filling": 0.0, "share_on_the_near_atoms": 0.53, "largest_shares": {"Si21": 0.26, "O224": 0.04}}], "included_correction_for_periodic_images_eV": 0.11, "near_atoms_angstrom": {"O224": [-0.25, -0.11, 0.16], "Si46": [-0.01, 0.6, 1.82], "Si14": [-1.61, 0.63, -0.87], "Si29": [0.01, -1.96, 0.08], "Si21": [2.02, 0.63, -1.33], "O232": [-1.47, -0.1, -2.31], "C48": [0.01, 2.46, 1.7], "C20": [-1.45, -2.5, -0.87], "C64": [1.55, -0.03, 2.6], "C22": [1.52, 2.42, -1.0], "C24": [1.55, -2.48, -0.8], "C62": [-1.54, -0.02, 2.64], "C16": [-1.53, 2.48, -0.98], "C28": [-3.09, 0.01, -0.03], "C52": [0.02, -2.54, 1.81], "C32": [3.18, -0.03, -0.01], "Si193": [1.57, -1.47, -2.37], "O248": [0.2, -1.77, -3.21], "O256": [2.96, -1.8, -3.15]}}, "change of HSE06's formation energy in a cell of twice the area, eV": -0.01, "higher_forms_without_the_electronic_search": {"r²SCAN": [{"eV_higher": 0.25, "net_spin_moment_mu_B": 1, "new_bonds_angstrom": {"Si21–Si193": 2.42, "Si29–O224": 1.8, "Si46–O224": 1.78}, "broken_bonds_angstrom": {"Si193–O224": 3.16}}, {"eV_higher": 0.41, "net_spin_moment_mu_B": 1, "new_bonds_angstrom": {"Si14–O224": 1.79, "Si21–Si193": 2.44, "Si46–O224": 1.79}, "broken_bonds_angstrom": {"Si193–O224": 3.48}}, {"eV_higher": 0.65, "net_spin_moment_mu_B": 1}, {"eV_higher": 0.73, "net_spin_moment_mu_B": 1}]}}, {"charge": "0", "formation_energy_eV": {"HSE06": 4.64, "HISS": 5.1, "r²SCAN": 4.73}, "in_HSE06": {"net_spin_moment_mu_B": 0, "atoms": [{"atom": "Si46", "bonds_angstrom": {"C64": 1.878, "C48": 1.886, "C62": 1.97, "Si21": 2.529}, "bond_angles_degrees": [95.0, 95.2, 103.3, 105.7, 114.3, 143.1], "iao_charge": 0.72, "iao_charge_in_the_clean_stack": 1.07}, {"atom": "Si21", "bonds_angstrom": {"O224": 1.652, "C22": 1.848, "C32": 1.858, "Si46": 2.529}, "bond_angles_degrees": [100.1, 100.9, 103.2, 105.5, 115.5, 132.3], "iao_charge": 0.97, "iao_charge_in_the_clean_stack": 1.28}, {"atom": "Si14", "bonds_angstrom": {"O232": 1.647, "C28": 1.846, "C16": 1.957}, "bond_angles_degrees": [106.4, 106.5, 111.4], "iao_charge": 0.99, "iao_charge_in_the_clean_stack": 1.28}, {"atom": "Si29", "bonds_angstrom": {"C20": 1.846, "C52": 1.893, "C24": 1.909}, "bond_angles_degrees": [102.7, 109.0, 113.8], "iao_charge": 0.73, "iao_charge_in_the_clean_stack": 1.05}], "distances_across_the_defect_angstrom": {"Si46–Si21": 2.53, "Si14–Si29": 2.87, "Si46–Si29": 3.08, "Si21–Si29": 3.09, "Si21–Si14": 3.16, "Si46–Si14": 3.2}, "new_bonds_angstrom": {"Si21–Si46": 2.53}, "largest_move_of_a_host_atom_angstrom": {"within 5 Å": 0.48, "beyond": 0.14}, "localised_orbitals": [{"eV": 1.02, "spin": "both", "filling": 1.0, "share_on_the_near_atoms": 0.81, "largest_shares": {"Si14": 0.14, "Si29": 0.14, "Si21": 0.12, "Si46": 0.11}}, {"eV": 3.05, "spin": "both", "filling": 0.0, "share_on_the_near_atoms": 0.71, "largest_shares": {"Si14": 0.19, "Si29": 0.17, "C16": 0.06, "Si46": 0.06}}], "included_correction_for_periodic_images_eV": 0.0, "near_atoms_angstrom": {"Si21": [1.53, 0.69, -0.5], "Si46": [0.23, 0.68, 1.67], "Si29": [-0.14, -1.87, -0.02], "Si14": [-1.59, 0.42, -0.95], "O224": [1.24, 0.0, -1.97], "C62": [-1.42, 0.01, 2.52], "C16": [-1.52, 2.37, -0.98], "C24": [1.49, -2.48, -0.82], "O232": [-1.72, -0.2, -2.47], "C22": [1.52, 2.5, -0.87], "C52": [0.02, -2.5, 1.76], "C48": [0.04, 2.55, 1.76], "C28": [-3.14, -0.04, -0.06], "C32": [3.15, -0.01, 0.07], "C64": [1.64, -0.01, 2.7], "C20": [-1.56, -2.59, -0.94], "Si193": [1.45, -1.57, -2.42]}}, "change of HSE06's formation energy in a cell of twice the area, eV": 0.03, "higher_forms_without_the_electronic_search": {"HSE06": [{"eV_higher": 0.18, "net_spin_moment_mu_B": 2, "new_bonds_angstrom": {"Si21–Si46": 2.53}}], "r²SCAN": [{"eV_higher": 0.09, "net_spin_moment_mu_B": 2, "new_bonds_angstrom": {"Si21–Si46": 2.54}}, {"eV_higher": 0.18, "net_spin_moment_mu_B": 0, "new_bonds_angstrom": {"Si21–Si193": 2.4, "Si29–O224": 1.74, "Si46–O224": 1.72}, "broken_bonds_angstrom": {"Si193–O224": 3.23}}, {"eV_higher": 0.92, "net_spin_moment_mu_B": 0, "new_bonds_angstrom": {"Si14–O224": 1.85, "Si21–Si193": 2.41, "Si29–O224": 1.85}, "broken_bonds_angstrom": {"Si193–O224": 2.98}}, {"eV_higher": 1.01, "net_spin_moment_mu_B": 0, "new_bonds_angstrom": {"Si14–C20": 1.92, "Si18–Si29": 2.44, "Si21–Si46": 2.56}, "broken_bonds_angstrom": {"Si18–C20": 3.16}}]}}, {"charge": "−1", "formation_energy_eV": {"HSE06": 7.27, "HISS": 8.09, "r²SCAN": 6.92}, "in_HSE06": {"net_spin_moment_mu_B": 1, "atoms": [{"atom": "Si46", "bonds_angstrom": {"C64": 1.934, "C48": 1.937, "C62": 2.005, "Si21": 2.387}, "bond_angles_degrees": [96.3, 96.4, 99.9, 101.1, 109.0, 150.7], "iao_charge": 0.69, "iao_charge_in_the_clean_stack": 1.07}, {"atom": "Si21", "bonds_angstrom": {"O224": 1.65, "C22": 1.864, "C32": 1.88, "Si46": 2.387}, "bond_angles_degrees": [103.1, 103.2, 103.5, 103.7, 115.0, 129.1], "iao_charge": 0.94, "iao_charge_in_the_clean_stack": 1.28}, {"atom": "Si14", "bonds_angstrom": {"O232": 1.663, "C28": 1.865, "C16": 1.914}, "bond_angles_degrees": [103.2, 109.8, 111.8], "iao_charge": 0.89, "iao_charge_in_the_clean_stack": 1.28}, {"atom": "Si29", "bonds_angstrom": {"C52": 1.874, "C20": 1.887, "C24": 1.909}, "bond_angles_degrees": [106.3, 106.8, 112.0], "iao_charge": 0.56, "iao_charge_in_the_clean_stack": 1.05}], "distances_across_the_defect_angstrom": {"Si46–Si21": 2.39, "Si46–Si29": 2.87, "Si46–Si14": 2.97, "Si21–Si29": 3.05, "Si14–Si29": 3.09, "Si21–Si14": 3.1}, "new_bonds_angstrom": {"Si21–Si46": 2.39}, "largest_move_of_a_host_atom_angstrom": {"within 5 Å": 0.52, "beyond": 0.11}, "hirshfeld_spins": {"Si14": 0.25, "Si29": 0.16, "Si46": 0.09, "Si21": 0.06}, "hyperfine_couplings_MHz": [{"atom": "Si14", "isotope": "Si-29", "isotropic": -363.4, "principal_values": [-436.6, -328.1, -325.7]}, {"atom": "Si29", "isotope": "Si-29", "isotropic": -222.5, "principal_values": [-271.6, -198.3, -197.5]}, {"atom": "C16", "isotope": "C-13", "isotropic": 52.4, "principal_values": [46.6, 47.0, 63.6]}, {"atom": "C52", "isotope": "C-13", "isotropic": 15.0, "principal_values": [11.6, 11.8, 21.6]}], "localised_orbitals": [{"eV": 1.82, "spin": "up", "filling": 1.0, "share_on_the_near_atoms": 0.81, "largest_shares": {"Si14": 0.17, "Si21": 0.14, "Si46": 0.11, "Si29": 0.08}}, {"eV": 2.1, "spin": "down", "filling": 1.0, "share_on_the_near_atoms": 0.79, "largest_shares": {"Si29": 0.16, "Si21": 0.13, "Si46": 0.1, "Si14": 0.1}}, {"eV": 2.19, "spin": "up", "filling": 1.0, "share_on_the_near_atoms": 0.78, "largest_shares": {"Si29": 0.23, "Si14": 0.15, "Si46": 0.08, "C16": 0.05}}, {"eV": 3.47, "spin": "down", "filling": 0.0, "share_on_the_near_atoms": 0.71, "largest_shares": {"Si14": 0.2, "Si29": 0.14, "Si46": 0.08, "C16": 0.05}}], "included_correction_for_periodic_images_eV": 0.09, "near_atoms_angstrom": {"Si46": [0.19, 0.6, 1.51], "Si21": [1.5, 0.68, -0.48], "Si14": [-1.57, 0.59, -0.89], "Si29": [-0.02, -1.9, 0.1], "O224": [1.22, -0.04, -1.94], "C62": [-1.44, -0.02, 2.51], "O232": [-1.64, -0.13, -2.38], "C48": [0.01, 2.51, 1.74], "C22": [1.51, 2.5, -0.9], "C20": [-1.5, -2.53, -0.88], "C24": [1.53, -2.54, -0.8], "C64": [1.6, -0.04, 2.67], "C16": [-1.59, 2.5, -1.01], "C28": [-3.14, 0.0, -0.06], "C32": [3.16, -0.03, 0.05], "C52": [0.03, -2.6, 1.84], "Si193": [1.45, -1.6, -2.38]}}, "change of HSE06's formation energy in a cell of twice the area, eV": -0.01, "higher_forms_without_the_electronic_search": {"r²SCAN": [{"eV_higher": 0.1, "net_spin_moment_mu_B": 1, "new_bonds_angstrom": {"Si14–Si46": 2.57, "Si21–Si46": 2.51}}, {"eV_higher": 0.95, "net_spin_moment_mu_B": 1, "new_bonds_angstrom": {"Si14–O224": 1.7, "Si21–Si193": 2.38, "Si46–O224": 1.69}, "broken_bonds_angstrom": {"Si21–O224": 2.97, "Si193–O224": 3.52}}, {"eV_higher": 1.79, "net_spin_moment_mu_B": 1, "new_bonds_angstrom": {"Si14–C20": 1.98, "Si18–Si29": 2.4, "Si21–Si46": 2.47}, "broken_bonds_angstrom": {"Si18–C20": 3.05}}]}}, {"charge": "−2", "formation_energy_eV": {"HSE06": 10.17, "HISS": 11.37, "r²SCAN": 9.45}, "in_HSE06": {"net_spin_moment_mu_B": 0, "atoms": [{"atom": "Si46", "bonds_angstrom": {"C48": 2.06, "C62": 2.077, "C64": 2.16, "Si21": 2.33, "Si14": 2.503, "Si29": 2.575}, "iao_charge": 0.49, "iao_charge_in_the_clean_stack": 1.07}, {"atom": "Si21", "bonds_angstrom": {"O224": 1.648, "C22": 1.865, "C32": 1.877, "Si46": 2.33}, "bond_angles_degrees": [103.8, 104.1, 104.3, 107.6, 116.3, 121.6], "iao_charge": 0.91, "iao_charge_in_the_clean_stack": 1.28}, {"atom": "Si14", "bonds_angstrom": {"O232": 1.682, "C28": 1.874, "C16": 1.896, "Si46": 2.503}, "bond_angles_degrees": [100.4, 103.2, 103.4, 108.4, 112.8, 128.6], "iao_charge": 0.85, "iao_charge_in_the_clean_stack": 1.28}, {"atom": "Si29", "bonds_angstrom": {"C52": 1.857, "C20": 1.911, "C24": 1.92, "Si46": 2.575}, "bond_angles_degrees": [91.2, 103.8, 109.0, 110.4, 120.2, 121.0], "iao_charge": 0.54, "iao_charge_in_the_clean_stack": 1.05}], "distances_across_the_defect_angstrom": {"Si46–Si21": 2.33, "Si46–Si14": 2.5, "Si46–Si29": 2.57, "Si21–Si29": 3.08, "Si21–Si14": 3.1, "Si14–Si29": 3.17}, "new_bonds_angstrom": {"Si14–Si46": 2.5, "Si21–Si46": 2.33, "Si29–Si46": 2.57}, "largest_move_of_a_host_atom_angstrom": {"within 5 Å": 0.57, "beyond": 0.15}, "localised_orbitals": [{"eV": 2.44, "spin": "both", "filling": 1.0, "share_on_the_near_atoms": 0.79, "largest_shares": {"Si14": 0.19, "Si46": 0.13, "Si29": 0.12, "C64": 0.08}}, {"eV": 2.53, "spin": "both", "filling": 1.0, "share_on_the_near_atoms": 0.79, "largest_shares": {"Si21": 0.17, "Si46": 0.13, "Si29": 0.13, "C62": 0.06}}], "included_correction_for_periodic_images_eV": 0.37, "near_atoms_angstrom": {"Si46": [0.03, 0.48, 1.21], "Si21": [1.55, 0.69, -0.54], "Si14": [-1.55, 0.7, -0.72], "Si29": [0.04, -1.89, 0.2], "O224": [1.3, -0.04, -2.0], "O232": [-1.49, -0.08, -2.21], "C62": [-1.49, -0.05, 2.53], "C48": [0.0, 2.48, 1.7], "C20": [-1.46, -2.51, -0.81], "C64": [1.57, -0.07, 2.62], "C24": [1.55, -2.54, -0.78], "C22": [1.54, 2.51, -0.94], "C28": [-3.16, 0.01, -0.05], "C32": [3.19, -0.02, 0.04], "C16": [-1.61, 2.57, -1.02], "Si193": [1.47, -1.61, -2.37], "C52": [0.03, -2.66, 1.89]}}, "change of HSE06's formation energy in a cell of twice the area, eV": -0.04, "higher_forms_without_the_electronic_search": {"HSE06": [{"eV_higher": 0.14, "net_spin_moment_mu_B": 0, "new_bonds_angstrom": {"Si14–Si21": 2.42, "Si21–Si29": 2.51, "Si21–Si46": 2.35}, "broken_bonds_angstrom": {"Si21–C32": 2.35}}], "r²SCAN": [{"eV_higher": 0.07, "net_spin_moment_mu_B": 0, "new_bonds_angstrom": {"Si14–Si21": 2.39, "Si21–Si29": 2.49, "Si21–Si46": 2.36}, "broken_bonds_angstrom": {"Si21–C32": 2.4}}, {"eV_higher": 1.01, "net_spin_moment_mu_B": 0, "new_bonds_angstrom": {"Si14–Si21": 2.4, "Si14–Si29": 2.55, "Si14–Si46": 2.43}}, {"eV_higher": 2.58, "net_spin_moment_mu_B": 0, "new_bonds_angstrom": {"Si14–C20": 2.05, "Si18–Si29": 2.38, "Si21–Si46": 2.4}, "broken_bonds_angstrom": {"Si18–C20": 2.96}}]}}], "to_add_to_HSE06's_formation_energies_eV": {"with C from 4H-SiC that is in equilibrium with the element Si": -0.55}, "charges_tried_and_not_held": {"r²SCAN": {"+4": "a hole lay in the stack's own filled states, wholly or in part", "+3": "a hole lay in the stack's own filled states, wholly or in part", "−3": "an electron lay in the stack's own empty states, wholly or in part", "−4": "an electron lay in the stack's own empty states, wholly or in part"}}, "agreement_of_the_functionals": {"formation_energies_of_one_sign": "5 of 5"}, "run_times": ["r²SCAN relaxation in our DFT code (265 atoms): 40 s on 16 vCPUs (AMD EPYC).", "search of the defect's forms with the learned potential PET-MAD, 2 runs (264 atoms): 468 to 1,072 s each on 16 vCPUs (AMD EPYC).", "r²SCAN single point with a search for lower states in our DFT code (265 atoms): 95 s on 16 vCPUs (AMD EPYC).", "r²SCAN rough single points on the proposed forms in our DFT code, 8 runs (264 atoms): 94 to 179 s each on 16 vCPUs (AMD EPYC 9755, Intel Xeon 6975P-C, Intel Xeon Platinum 8259CL).", "r²SCAN relaxation in our DFT code, 53 runs (264 to 265 atoms): 10 to 26 s each on one H100.", "relaxations with a learned potential, and not DFT, 10 runs (264 atoms): 7 to 19 s each on one shared H100.", "r²SCAN single point with a search for lower states in our DFT code, 6 runs (264 atoms): 11 to 16 s each on one H100.", "HSE06 relaxation in our DFT code (265 atoms): 244 s on 16 vCPUs (AMD EPYC).", "HSE06 single point with a search for lower states in our DFT code (265 atoms): 29 s on one H200.", "HSE06 relaxation in our DFT code, 13 runs (264 to 530 atoms): 13 to 54 s each on one H100.", "HSE06 single point with a search for lower states in our DFT code, 13 runs (264 atoms): 29 to 46 s each on one H100.", "HISS single point with a search for lower states in our DFT code, 6 runs (264 to 265 atoms): 42 to 60 s each on one H100.", "TASK single point with a search for lower states in our DFT code, 5 runs (264 atoms): 11 to 14 s each on one H100.", "TASK single point with a search for lower states in our DFT code (265 atoms): 78 s on 16 vCPUs (AMD EPYC)."]}